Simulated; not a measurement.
{"formula": "YCu2ScO2Se2", "space_group": "P4mm", "property": "piezoelectric response", "method": {"name": "r²SCAN, from the Berry phases and stresses of strained cells, the Born charges and the vibrations at Γ, at 0 K", "program": "dft", "known_error": "In our tests of r²SCAN on three crystals like wurtzite, d₃₃ was 2 to 20% from the measured one, and a soft crystal's coefficients, or those whose electrons' and atoms' parts largely cancel, can be much further off."}, "notes": ["The coefficients are the independent ones of one domain, in Voigt's notation, with x along a and y in the plane of a and b. e is for a held strain, and d for a free crystal. Both change sign in the inverted crystal.", "The remaining notes are on the crystal's structure and ground state.", "r²SCAN puts Cu's and Ag's filled d levels too high, so such a compound's gap is typically 0.6 to 1.1 eV too narrow, and can close."], "values": {"largest_longitudinal_e_C_per_m2": null, "largest_longitudinal_d_pC_per_N": null, "largest_shear_d_pC_per_N": null, "size_of_hydrostatic_d_pC_per_N": null, "largest_longitudinal_g_mV_m_per_N": null, "largest_thickness_coupling_k2_percent": null, "largest_shear_thickness_coupling_k2_percent": null, "largest_clamped_film_e31f_C_per_m2": null, "largest_harvesting_figure_GPa": null, "e_C_per_m2": null, "d_pC_per_N": null}, "structure": {"cell": {"a": 3.777, "c": 8.738}, "sites": [["Y", "1a", 0, 0, 0], ["Cu", "2c", 0.5, 0, 0.3764], ["Sc", "1b", 0.5, 0.5, 0.7583], ["O", "2c", 0.5, 0, 0.8634], ["Se", "1a", 0, 0, 0.5595], ["Se", "1b", 0.5, 0.5, 0.1841]], "relaxed_in": "r²SCAN", "starting_structure": "a calculated one from the Open Quantum Materials Database"}, "ground_state": {"method": "r²SCAN", "program": "dft", "energy_above_hull_meV_per_atom": 52, "magnetic_order": "none"}, "notes_on_the_results": {"notes": ["No reliable coefficients were found. With the atoms free, the lowest eigenvalue of the elastic constants, which counts a shear's constant twice, is −15.1 GPa, and still −5.0 GPa with the vibrations and strains stiffened by their likely error, so in this method the structure is mechanically unstable. The lowest eigenvalue belongs to the strain ε₄, with x along a and y in the plane of a and b. What the strained cells gave in r²SCAN follows. Those numbers are for a cell that is held in this shape, and don't count as results. Elastic constants, with the atoms free and no field: C₁₁ = 194, C₁₂ = 56.5, C₁₃ = 58.8, C₃₃ = 127, C₄₄ = −7.6 and C₆₆ = 53.7 GPa. Piezoelectric stress coefficients, with x along a and y in the plane of a and b: e₁₅ = 2.45, e₃₁ = 0.34 and e₃₃ = 0.06 C/m²."]}, "run_times": {"this_property": ["r²SCAN DFPT Γ-point phonons, permittivity and Born charges with their ground state (8 atoms, 147 k-points, further k-points of its own for the field's response): 36 s on 16 vCPUs (AMD EPYC).", "r²SCAN DFPT Γ-point phonons with their ground state (8 atoms, 486 k-points): 30 s on 16 vCPUs (AMD EPYC).", "r²SCAN single point with Berry-phase polarisation, 5 runs (8 atoms, 324 k-points): 17 to 29 s each on 4 vCPUs (AMD EPYC), summing to 1.9 min.", "Together these used 25 vCPU-minutes."]}}